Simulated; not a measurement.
{"formula": "Ba2CmTaO6", "space_group": "R-3", "property": "band gap", "method": {"name": "HSE06, without phonons or spin–orbit coupling, but for the values that name the coupling", "program": "dft", "known_error": "We have no test on such magnets, and in our tests on four magnetic dioxides of actinides HSE06 missed the measured gap by 0.3 eV on average."}, "notes": ["Whether the gap is direct is judged in the zone of the magnetic cell, which is twice as large as the crystal's primitive cell and folds its bands.", "That is with the moments along c, and is only an estimate, since a magnet's band edges may be other states in the two methods.", "The remaining notes are on the crystal's structure and ground state.", "Nearly all the compounds of Cm from which the hull is built are copies of like elements' compounds, so a missing competing phase is likelier than usual.", "r²SCAN can choose the wrong magnetic order, or give one to a crystal that really has none."], "caution": "The crystal's structure or ground state is in some doubt; see the notes after the results.", "values": {"band_gap_eV": 4.47, "gap_type": "direct", "least_direct_gap_eV": 4.47, "band_gap_with_spin_orbit_eV": 3.9}, "structure": {"cell": {"a": 6.074, "c": 14.74}, "sites": [["Ba", "6c", 0, 0, 0.2509], ["Cm", "3a", 0, 0, 0], ["Ta", "3b", 0, 0, 0.5], ["O", "18f", 0.0272, 0.4655, 0.2446]], "relaxed_in": "r²SCAN", "starting_structure": "a guess, made by putting other elements into another crystal's structure, with its cell estimated from like compounds, by learned potentials and a fit to DFT's volumes"}, "ground_state": {"method": "r²SCAN", "program": "dft", "energy_above_hull_meV_per_atom": 0, "band_gap_eV": 3.12, "band_gap_with_spin_orbit_eV": 2.55, "magnetic_order": "antiferromagnetic", "kind_of_order_is_decided_in_this_method": false}, "notes_on_the_results": {"notes": ["The gap with spin–orbit coupling is HSE06's, less the 0.57 eV that the coupling takes from the gap in r²SCAN on this structure.", "The remaining notes are on the crystal's structure and ground state.", "The magnetic order is undecided, since the lowest states are too close to rank with confidence.", "The gap depends on the order: in r²SCAN and on the same k-points, another state, with a net moment of 7.0 μB per formula unit, has a gap that is 0.32 eV narrower."]}, "run_times": {"this_property": ["HSE06 single point with band energies (20 atoms, 18 k-points, bands at 9 k-points, spin-polarised): 6.6 min on 16 vCPUs (Intel Xeon)."]}}